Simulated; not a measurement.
{"formula": "BaCuTeO6", "space_group": "P312", "property": "dielectric response", "method": {"name": "r²SCAN finite displacements for the vibrations and the Born charges, by forces and Berry phases, and HSE06 perturbation theory for the electronic permittivity, at 0 K, in its magnetic order and averaged over that order's domains", "program": "dft", "known_error": "In our tests of this method on magnetic insulators in which HSE06 gave a value, most of them with a U, the electronic permittivity was typically 5% from the measured one (12 crystals, whose mean errors reached 10%), and the static one typically 7% (15, many measured at room temperature, whose mean errors reached 21%)."}, "notes": ["Perturbation theory here doesn't take r²SCAN with spin, so the electronic permittivity is HSE06's, on the same structure.", "The indices and the reflectance, at normal incidence, hold well below the gap and above the vibrations, and the polarisability is by Clausius and Mossotti's relation. A single permittivity is a mean over directions, and the single index and the reflectance follow from the mean electronic permittivity. The principal indices are listed lowest first, and the birefringence is their spread.", "Tensors have x along a and y in the plane of a and b, and a Born tensor is that of the atom at its site's listed position, with a row for each direction of the field.", "The listed frequencies are harmonic, at Γ and transverse, with each degenerate set given once. Stability away from Γ wasn't calculated.", "The static permittivity is for a cell that keeps its shape, so it leaves out any part from a piezoelectric strain.", "The values leave out spin–orbit coupling.", "The remaining notes are on the crystal's structure and ground state.", "r²SCAN can choose the wrong magnetic order, or give one to a crystal that really has none."], "caution": "Some of these results are doubtful; see the notes after them.", "values": {"static_permittivity": 12.6, "electronic_permittivity": 5.72, "ionic_permittivity": 6.89, "refractive_index": 2.39, "principal_refractive_indices": [1.882, 2.61, 2.61], "birefringence": 0.728, "reflectance_below_the_gap": 0.168, "electronic_polarisability_Å3_per_formula_unit": 19.3, "static_permittivity_tensor": [[14.8, 0, 0], [0, 14.8, 0], [0, 0, 8.18]], "electronic_permittivity_tensor": [[6.81, 0, 0], [0, 6.81, 0], [0, 0, 3.54]], "born_charges_e": [{"site": "Ba", "mean": 3.11, "tensor": [[2.6, 0, 0], [0, 2.6, 0], [0, 0, 4.11]]}, {"site": "Cu", "mean": 1.82, "tensor": [[2.28, 0, 0], [0, 2.28, 0], [0, 0, 0.92]]}, {"site": "Te", "mean": 4.76, "tensor": [[6.46, 0, 0], [0, 6.46, 0], [0, 0, 1.35]]}, {"site": "O", "mean": -1.61, "tensor": [[-1.3, 0.36, 0.2], [-0.08, -2.48, -0.4], [0.43, -0.1, -1.06]]}], "infrared_active_frequencies_cm-1": [92, 119, 199, 202, 248, 275, 318, 426, 477, 535, 570, 618, 675], "permittivity_that_each_adds": [2.25, 1.28, 0.0, 0.28, 0.08, 1.12, 0.23, 0.01, 1.35, 0.13, 0.0, 0.05, 0.1], "other_optical_frequencies_cm-1": [284, 555, 684], "highest_polar_longitudinal_frequency_cm-1": 686}, "structure": {"cell": {"a": 5.13, "c": 5.817}, "sites": [["Ba", "1a", 0, 0, 0], ["Cu", "1d", "1/3", "2/3", 0.5], ["Te", "1f", "2/3", "1/3", 0.5], ["O", "6l", 0.386, 0.0019, 0.688]], "relaxed_in": "r²SCAN", "starting_structure": "a calculated one from the Alexandria database"}, "ground_state": {"method": "r²SCAN", "program": "dft", "energy_above_hull_meV_per_atom": 67, "magnetic_order": "antiferromagnetic"}, "notes_on_the_results": {"notes": ["Of the 6.89 that the ions add to the mean permittivity, 2.25 comes from the vibration at 92 cm⁻¹ (kinetic energy 67% Ba, 14% Te and 13% O), 1.35 from that at 477 cm⁻¹ (81% O and 16% Cu) and 1.28 from that at 119 cm⁻¹ (59% Ba and 28% O). The polar vibrations' mean frequency, weighted by what each adds and taken over inverse squares, is 133 cm⁻¹.", "The lowest optical vibration's kinetic energy is 67% Ba, 14% Te and 13% O, and the highest one's 100% O.", "Where the gap without exact exchange is narrow or closed, as it is here, HSE06's electronic permittivity can be far off.", "For comparison, the crystal was relaxed again and calculated wholly in PBEsol, with a U of 7 eV on Cu. Its volume there is 0.1% smaller. Its gap on the k-mesh is then 0.38 eV. That gives a mean electronic permittivity of 10.09 and a static one of 17.3, with the lowest vibration at 90 cm⁻¹. That relaxation, and any run in PBEsol with phonons or Berry phases, count in this record's times, but not in its values.", "The remaining notes are on the crystal's structure and ground state.", "A distortion to a lower symmetry strains the crystal by up to 2.1% and shifts atoms by up to 0.09 Å, which is averaged out in the structure that is given.", "Without a U, the gap in r²SCAN of a compound with moments on an open d shell can be several times too narrow."]}, "run_times": {"this_property": ["r²SCAN finite-difference Γ-point phonons with their ground state (18 atoms, 150 k-points, spin-polarised): 27 min on 16 vCPUs (Intel Xeon).", "r²SCAN single point with Berry-phase polarisation, 55 runs (18 atoms, 280 k-points, spin-polarised): 32 s to 4.0 min each on 16 vCPUs, summing to 67 min.", "HSE06 single point (18 atoms, 32 k-points, spin-polarised): 63 s on 16 vCPUs (Intel Xeon).", "HSE06 DFPT permittivity and Born charges with their ground state (18 atoms, 32 k-points, further k-points of its own for the field's response, spin-polarised): 5.2 min on 32 vCPUs (AMD EPYC).", "PBEsol+U single point, 12 runs (18 atoms, spin-polarised): from 18 s (24 k-points, light settings) to 68 s (36 k-points) on 4 vCPUs (Intel Xeon), summing to 6.9 min.", "PBEsol+U single point, 2 runs (18 atoms, spin-polarised): 27 s (150 k-points) and 31 s (192 k-points) on 16 vCPUs (AMD EPYC).", "PBEsol+U search for the lowest filling of the orbitals, 2 runs (18 atoms, 12 k-points, spin-polarised, light settings): 23 to 28 s each on 4 vCPUs (Intel Xeon).", "PBEsol+U relaxation (18 atoms, 72 k-points, spin-polarised, 7 steps): 36 s on 16 vCPUs (AMD EPYC).", "PBEsol+U single point with band energies, 3 runs (18 atoms, 150 k-points, spin-polarised): from 30 s (bands at 45 k-points) to 73 s (bands at 246 k-points) on 16 vCPUs (AMD EPYC), summing to 2.3 min.", "PBEsol+U DFPT Γ-point phonons, permittivity and Born charges with their ground state (18 atoms, 150 k-points, 600-point k-mesh for the field's response in a reduced basis, spin-polarised): 43 min on 32 vCPUs (Intel Xeon).", "Together these used 52 vCPU-hours."]}}